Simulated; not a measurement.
{"formula": "K2UOs3O12", "space_group": "C2", "property": "relaxed structure and formation energy", "method": {"name": "r²SCAN", "program": "dft", "known_error": "On compounds of Pa to Cm in our tests, with or without rVV10, it missed over 50 measured formation enthalpies by 0.07 to 0.08 eV per atom and 147 volumes by 2.2% on average. Its competing phases and elements may have used any of our builds. Put on one zero, their energies agreed within 0.13 meV per atom in nine of ten, but about one magnetic run in fifty ended in another state."}, "notes": ["A learned potential took the relaxation's first steps, and DFT finished it. No distortion of lower symmetry was looked for, except any that an order of spins or orbitals brings, so the crystal may be unstable against one.", "The values with spin–orbit coupling rest on a further run, with no atom moved and the spins started along c. All the others leave it out. With Pa to Cm we haven't tested the coupling's effect on the formation energy against measurement, and it can differ much between functionals and between programs.", "The hull is built from a list of measured and predicted phases of these elements, in the same method. Most of those were relaxed by a learned potential and then loosely by DFT, which in a few left the potential's cell as it was.", "In our tests the cohesive energies of 22 transition metals missed by 0.4 eV per atom on average, and a compound carries its elements' errors in proportion.", "In our tests the cohesive energies of Th to Cm missed by up to 1 eV per atom.", "The states at the Fermi level are averaged over about 0.1 eV.", "A label such as Os1 counts that element's sites, in the structure's order.", "The formation energy is relative to bcc K, α-U, hcp Os and O₂ molecules.", "Our list of phases has no other structure of this formula, so none was compared.", "Uranium has no stable isotope, so this crystal is radioactive.", "Without a U, r²SCAN can turn an insulating oxide or halide with moments into a metal.", "The magnetic orders were compared without spin–orbit coupling, which is strong on Os, and can change which is lowest.", "r²SCAN can give a metal moments that are too large, or that the real one lacks, and can choose the wrong order."], "values": {"formation_energy_eV_per_atom": -1.796, "energy_above_hull_meV_per_atom": 23, "cohesive_energy_eV_per_atom": 5.44, "band_gap_eV": 0.0, "states_at_fermi_level_per_eV_per_atom": 0.35, "unenhanced_sommerfeld_coefficient_mJ_per_K2_per_mol_of_atoms": 0.83, "density_g_per_cm3": 6.46, "volume_Å3_per_atom": 15.4, "magnetic_order": "antiferromagnetic", "kind_of_order_is_decided_in_this_method": true, "net_moment_μB_per_formula_unit": 0.0, "formation_energy_with_spin_orbit_eV_per_atom": -1.818, "band_gap_with_spin_orbit_eV": 0.0, "states_at_fermi_level_with_spin_orbit_per_eV_per_atom": 0.33, "dimensions_of_bonding": 3, "is_polar": true, "nearest_neighbours_Å": {"Os–O": 1.86, "U–O": 2.06, "K–O": 2.81}, "neighbours": {"K": "10 O at 2.81 to 3.59 Å [1 more O at 3.73 Å]", "U": "6 O (2 at 2.06, 2 at 2.09 and 2 at 2.10 Å) [UO₆ octahedron, angles 86 to 94°]", "Os1 and Os2": "6 O at 1.86 to 1.96 Å [OsO₆ octahedron, angles 83 to 95°]", "O1": "1 Os at 1.96 Å, 1 U at 2.10 Å and 2 K at 3.04 and 3.17 Å", "O2": "2 Os at 1.90 and 1.92 Å (139° apart) and 2 K at 2.81 and 3.21 Å", "O3": "2 Os at 1.86 and 1.87 Å (149° apart)", "O4": "1 Os at 1.96 Å, 1 U at 2.09 Å and 2 K at 2.90 and 3.34 Å", "O5": "1 Os at 1.96 Å, 1 U at 2.06 Å and 2 K at 3.34 and 3.59 Å", "O6": "2 Os at 1.88 and 1.91 Å (145° apart) and 1 K at 3.33 Å"}, "shortest_distances_of_other_pairs_Å": {"Os–Os": 3.58, "U–Os": 3.71, "K–Os": 3.77, "K–U": 3.85}, "lowest_mixture_of_other_formulas": [{"formula": "KOs2O6", "space_group": "P-1", "share_of_atoms": 0.5, "formation_energy_eV_per_atom": -1.335, "structure_is_from": "the Materials Project"}, {"formula": "K2U2O7", "space_group": "P2_1", "share_of_atoms": 0.306, "formation_energy_eV_per_atom": -3.075, "structure_is_from": "the Materials Project"}, {"formula": "Os2O5", "space_group": "C2/c", "share_of_atoms": 0.194, "formation_energy_eV_per_atom": -1.088, "structure_is_from": "OQMD"}], "energy_above_that_mixture_meV_per_atom": 23}, "structure": {"cell": {"a": 12.41, "b": 7.213, "c": 7.464, "beta": 123.92}, "sites": [["K", "4c", 0.1233, 0, 0.8576], ["U", "2a", 0, 0.4286, 0], ["Os", "2b", 0, 0.4225, 0.5], ["Os", "4c", 0.2497, 0.1736, 0.4998], ["O", "4c", 0.0766, 0.4159, 0.8106], ["O", "4c", 0.114, 0.2223, 0.5407], ["O", "4c", 0.1177, 0.6026, 0.5333], ["O", "4c", 0.1292, 0.2176, 0.1897], ["O", "4c", 0.1347, 0.6298, 0.1886], ["O", "4c", 0.195, 0.9216, 0.4616]], "relaxed_in": "r²SCAN", "before_relaxation": {"source": "a calculated one from the Alexandria database", "space_group": "R-3m", "cell": {"a": 7.256, "c": 18.676}, "sites": [["K", "6c", 0, 0, 0.3698], ["U", "3a", 0, 0, 0], ["Os", "9d", 0.5, 0, 0.5], ["O", "18h", 0.1258, 0.8742, 0.178], ["O", "18h", 0.1392, 0.8608, 0.9381]]}}, "notes_on_the_results": {"notes": ["The crystal's relaxation began in space group R-3m with 18 atoms in the primitive cell, and didn't keep that symmetry.", "Through its 6 O, U shares corners with 6 Os. Through its 6 O, each Os shares corners with 2 U and 4 Os (Os–O–Os 139 to 149°). That count leaves out K."]}, "run_times": {"relaxation_and_ground_state": ["The learned potential PET-OMat, first guess at the structure, which DFT may not use (18 atoms): 9 s on 4 vCPUs (AMD EPYC).", "r²SCAN single point, 5 runs (18 atoms): from 10 s (128 k-points, light settings) to 21 s (100 k-points, spin-polarised, light settings) on 4 vCPUs (Intel Xeon), summing to 82 s.", "r²SCAN single point, 17 runs: from 6 s (18 atoms, 100 k-points, spin-polarised, light settings) to 4.8 min (36 atoms, 168 k-points, spin-polarised) on 16 vCPUs, summing to 14 min.", "r²SCAN relaxation, 6 runs: from 44 s (18 atoms, 162 k-points, 6 steps) to 66 min (36 atoms, 72 k-points, spin-polarised, 19 steps) on 16 vCPUs (Intel Xeon), summing to 1.8 h.", "r²SCAN single point, 2 runs (36 atoms, 64 k-points, spin-polarised, light settings): 2.3 to 2.5 min each on 16 vCPUs (Intel Xeon).", "r²SCAN single point (18 atoms, 50 k-points, spin-polarised): 2.2 min on 4 vCPUs (Intel Xeon).", "r²SCAN single point with band energies (36 atoms, 168 k-points, bands at 149 k-points, spin-polarised): 4.0 min on 16 vCPUs (Intel Xeon).", "r²SCAN single point with density of states (36 atoms, 32 k-points, 256-point k-mesh for the density of states, spin-polarised): 58 s on 16 vCPUs (AMD EPYC).", "r²SCAN+SOC single point with density of states (36 atoms, 32 k-points, 256-point k-mesh for the density of states): 1.9 min on 16 vCPUs (AMD EPYC).", "Together these used 36 vCPU-hours."]}}